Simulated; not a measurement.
{"formula": "KNb2PS10", "space_group": "Pca2_1", "property": "refractive index and optical absorption", "method": {"name": "r²SCAN+rVV10 by independent particles, moved to HSE06's gap, without excitons, local fields, phonons or spin–orbit coupling", "program": "dft", "known_error": "In our tests on 54 crystals with direct gaps over 1.2 eV, it missed the refractive index measured below the gap by 3% on average, while Abbe numbers were about a quarter too high, and absorption near the edge was often only half the measured."}, "notes": ["The onsets share the error of HSE06's gap. In our tests on 150 semiconductors to which it gave 1 to 4 eV, HSE06 missed the measured gap by 0.3 eV on average, and was up to about 1 eV too narrow in ionic ones.", "Coordinates of k are in the reciprocal axes of the conventional cell.", "The remaining notes are on the crystal's structure and ground state.", "The gap in r²SCAN+rVV10 is typically 20 to 30% too narrow, by our tests."], "structure": {"cell": {"a": 13.027, "b": 7.484, "c": 13.308}, "sites": [["K", "4a", 0.1183, 0.002, 0], ["Nb", "4a", 0.0249, 0.5521, 0.2346], ["Nb", "4a", 0.1842, 0.5722, 0.7356], ["P", "4a", 0.1608, 0.9028, 0.3128], ["S", "4a", 0.0327, 0.8966, 0.222], ["S", "4a", 0.0503, 0.6329, 0.8717], ["S", "4a", 0.0539, 0.6548, 0.6076], ["S", "4a", 0.0996, 0.397, 0.5971], ["S", "4a", 0.1082, 0.3795, 0.867], ["S", "4a", 0.1504, 0.0869, 0.4187], ["S", "4a", 0.1683, 0.6414, 0.3669], ["S", "4a", 0.1708, 0.5552, 0.1055], ["S", "4a", 0.1756, 0.3394, 0.2002], ["S", "4a", 0.2065, 0.9153, 0.7301]], "relaxed_in": "r²SCAN+rVV10", "starting_structure": "a calculated one from the Materials Project"}, "values": {"refractive_index_at_long_wavelengths": 2.45, "electronic_permittivity": 6.01, "refractive_index_at_589_nm": 2.62, "refractive_index_at_589_nm_by_polarisation": {"along a": 2.83, "along b": 2.57, "along c": 2.46}, "birefringence_at_long_wavelengths": 0.242, "birefringence_at_589_nm": 0.365, "abbe_number": null, "onset_of_direct_absorption_at_1_per_μm_eV": 2.45, "onset_above_band_gap_eV": 0.06, "onset_of_direct_absorption_at_10_per_μm_eV": 3.27, "direct_absorption_at_589_nm_per_μm": 0, "efficiency_of_an_ideal_solar_cell_0.5_μm_thick_by_direct_absorption_percent": 11.9}, "ground_state": {"method": "r²SCAN+rVV10", "program": "dft", "energy_above_hull_meV_per_atom": 0, "magnetic_order": "none"}, "notes_on_the_results": {"notes": ["Every transition is moved up by 0.75 eV, which makes the least direct gap 2.40 eV, as in HSE06. That is also its band gap, to within 0.02 eV.", "The transition across r²SCAN+rVV10's least direct gap, at a point near k = (0.34, 0.5, 0), is weak: its Kane energy 2|p|²/m is 0.06 eV, as a mean over polarisations (0.14 along a, 0.03 along b and 0.01 along c). That is summed over the 2 transitions within about 0.03 eV of the lowest. The first transition at that point whose mean Kane energy is 1 eV or more lies 1.18 eV higher.", "Some polarisation reaches 1 per μm at 2.40 eV, and at 2.86 eV all of them do, a spread of 0.46 eV. By axis, it is first reached at 2.40 eV along a, 2.58 eV along b and 2.86 eV along c.", "Up to 9 eV, the mean ε₂, smoothed by 0.1 eV, has peaks of 8.2 at 5.1 eV and 6.6 at 8.0 eV.", "The mean index rises by 0.1732 from 656 to 486 nm, for an Abbe number of 9.4, which doesn't count, since the crystal absorbs at or near those wavelengths.", "Sunlight (AM1.5G) offers 7.6 mA/cm² above the band gap of 2.39 eV, of which a film 500 nm thick on a mirror, with no reflection at its front, absorbs 6.2. With only the radiative loss of a perfect absorber with that gap, a film's efficiency would be 11.9%."]}, "run_times": {"this_property": ["HSE06 single point with band energies (56 atoms, 4 k-points, bands at 8 k-points): 2.7 min on 32 vCPUs (Intel Xeon).", "r²SCAN+rVV10 single point with independent-particle optics (56 atoms, 16 k-points, 479 bands, k·p interpolation between the k-points): 67 s on 16 vCPUs (AMD EPYC).", "r²SCAN+rVV10 single point with independent-particle optics (56 atoms, 16 k-points, 1 k-point for the optics, 133 empty bands): 2.4 min on 16 vCPUs (Intel Xeon).", "Together these used 2.3 vCPU-hours."]}}